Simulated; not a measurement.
{"formula": "AgZnAl", "space_group": "P3m1", "property": "relaxed structure and formation energy", "method": {"name": "r²SCAN", "program": "dft", "known_error": "On alloys and other crystals with few anions or none in our tests, it missed measured formation enthalpies by 0.05 eV per atom and volumes by 1.5% on average. Its competing phases and elements may have used any of our builds. Put on one zero, their energies agreed within 0.13 meV per atom in nine of ten, but about one magnetic run in fifty ended in another state."}, "notes": ["A learned potential took the relaxation's first steps, and DFT finished it. No distortion of lower symmetry was looked for, except any that an order of spins or orbitals brings, so the crystal may be unstable against one.", "The hull is built from a list of measured and predicted phases of these elements, in the same method. Most of those were relaxed by a learned potential and then loosely by DFT, which in a few left the potential's cell as it was.", "In our tests the cohesive energies of 22 transition metals missed by 0.4 eV per atom on average, and a compound carries its elements' errors in proportion.", "The states at the Fermi level are averaged over about 0.1 eV.", "A label such as Ag1 counts that element's sites, in the structure's order.", "The formation energy is relative to fcc Ag, hcp Zn and fcc Al."], "structure": {"cell": {"a": 2.887, "c": 13.115}, "sites": [["Ag", "1a", 0, 0, 0], ["Ag", "1b", "1/3", "2/3", 0.4922], ["Zn", "1a", 0, 0, 0.3231], ["Zn", "1c", "2/3", "1/3", 0.1669], ["Al", "1b", "1/3", "2/3", 0.8314], ["Al", "1c", "2/3", "1/3", 0.6618]], "relaxed_in": "r²SCAN", "before_relaxation": {"source": "a calculated one from the Alexandria database", "space_group": "Cm", "cell": {"a": 4.994, "b": 2.996, "c": 13.177, "beta": 90.97}, "sites": [["Ag", "2a", 0, 0, 0], ["Ag", "2a", 0.3201, 0, 0.5036], ["Zn", "2a", 0.3356, 0, 0.8298], ["Zn", "2a", 0.6658, 0, 0.6716], ["Al", "2a", 0.6571, 0, 0.1679], ["Al", "2a", 0.9855, 0, 0.3363]]}}, "values": {"formation_energy_eV_per_atom": -0.003, "energy_above_hull_meV_per_atom": 36, "cohesive_energy_eV_per_atom": 2.65, "band_gap_eV": 0.0, "states_at_fermi_level_per_eV_per_atom": 0.22, "unenhanced_sommerfeld_coefficient_mJ_per_K2_per_mol_of_atoms": 0.53, "density_g_per_cm3": 7.02, "volume_Å3_per_atom": 15.78, "magnetic_order": "none", "dimensions_of_bonding": 3, "is_polar": true, "nearest_neighbours_Å": {"Zn–Zn": 2.64, "Ag–Zn": 2.75, "Ag–Al": 2.77}, "neighbours": {"Ag1": "3 Zn at 2.75 Å, 3 Al at 2.77 Å and 6 Ag at 2.89 Å [cuboctahedron]", "Ag2": "3 Zn at 2.78 Å, 3 Al at 2.78 Å and 6 Ag at 2.89 Å [cuboctahedron]", "Zn1": "9 Zn (3 at 2.64 and 6 at 2.89 Å) and 3 Ag at 2.78 Å [cuboctahedron]", "Zn2": "9 Zn (3 at 2.64 and 6 at 2.89 Å) and 3 Ag at 2.75 Å [anticuboctahedron]", "Al1": "3 Ag at 2.77 Å and 9 Al (3 at 2.78 and 6 at 2.89 Å) [cuboctahedron]", "Al2": "3 Ag at 2.78 Å and 9 Al (3 at 2.78 and 6 at 2.89 Å) [anticuboctahedron]"}, "lowest_mixture_of_other_formulas": [{"formula": "AgZn2", "space_group": "Fd-3m", "share_of_atoms": 0.5, "formation_energy_eV_per_atom": -0.048, "structure_is_by_analogy": true}, {"formula": "AgAl", "space_group": "Pmmn", "share_of_atoms": 0.333, "formation_energy_eV_per_atom": -0.043, "structure_is_from": "Alexandria"}, {"formula": "Al", "share_of_atoms": 0.167}], "energy_above_that_mixture_meV_per_atom": 36}, "notes_on_the_results": {"notes": ["The crystal's relaxation began in space group Cm with 6 atoms in the primitive cell, and ended within 0.03 Å of the higher symmetry of space group P3m1.", "Another structure of this formula, one from Alexandria in space group P3m1 too, lies 2 meV per atom above the crystal, which counts as a tie, and has nearly the same volume.", "No lower state came from starting with parallel spins.", "Its electrons could fill whole bands, but these overlap the next by at least 1.73 eV."]}, "run_times": {"relaxation_and_ground_state": ["The learned potential PET-MAD, first guess at the structure, which DFT may not use (6 atoms): 10 s on 4 vCPUs (Intel Xeon).", "r²SCAN single point, 4 runs (6 atoms): from 14 s to 35 s (both of those: 392 k-points, spin-polarised, light settings) on 4 vCPUs, summing to 82 s.", "r²SCAN relaxation, 2 runs (6 atoms): 15 s (384 k-points, 11 steps) and 24 s (972 k-points, 9 steps) on 16 vCPUs (AMD EPYC).", "r²SCAN single point with band energies (6 atoms, 480 k-points, bands at 644 k-points): 14 s on 16 vCPUs (AMD EPYC).", "Together these used 20 vCPU-minutes."]}}